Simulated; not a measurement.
{"series": "Core levels after adsorption of Ru(dmbd)(CO)3 on metals with adsorbed O", "what_changes": "the metal, with its usual cover of O", "about": "These values are gathered from the members' own records, and the series may have further members that aren't given here. A pair of members is compared in the methods that have both. The methods disagree on it if two put it in opposite orders, each by more than any stated margin, and it's otherwise too close to tell if one is within that margin. Signs are counted likewise. A percentage is null where the mean size is within the margin. Agreement between methods doesn't show that they're right.", "quantities": [{"quantity": "Ru 3d5/2 binding energy from the Fermi level, in eV", "methods_and_checks": ["Plane-wave PAW DFT in VASP 6.6.1, as the difference of total energies with and without a core hole, corrected on a surface for the hole's periodic images. Each functional takes the same structure, which r²SCAN+rVV10 in our DFT code relaxed, mostly from a learned potential's proposal. Each element's binding energies are tied to one measured line, so the functionals' agreement on their size shows little, and it's their changes between members that test them. The runs have a frozen core, and on our test molecules r²SCAN's 2p shifts of Al, Si, P and S were on average 6 to 7% larger than all-electron PySCF's, by up to 0.6 eV, and some metals' were off by as large a share or more. A small shift whose initial- and final-state parts nearly cancel can be off by a larger one. A member with unlike atoms of an element gives the sort that its note names. Unless the quantity names an element, that atom can be of another element from one member to the next, as the one that binds comes first. Outside metals each face has its own zero, its vacuum level, so a change of binding energy between faces includes that of their potentials, and spectra wouldn't show it as it stands. Members can differ in their site and coverage, and their own records have the known errors."], "members": [{"member": "Mo(110), with half a layer of O in threefold hollows (2×1)", "note": "3d5/2 of Ru in Ru(dmbd)(CO)3, bonded to 7 C, and to Mo of the surface; its sort is unchecked against measurements", "r²SCAN": 280.61, "RPBE": 280.59, "PBEsol": 280.52}, {"member": "Ru(0001), with a quarter layer of O in hcp hollows (2×2)", "note": "3d5/2 of Ru in Ru(dmbd)(CO)3, bonded to 7 C, and to 3 Ru of the surface; its sort is unchecked against measurements", "r²SCAN": 280.73, "RPBE": 280.7, "PBEsol": 280.62}], "agreement": {"margin": 0.1, "all methods": {"on_each_member's_sign": {"agree": 2, "disagree": 0}, "on_each_pair's_order": {"agree": 0, "disagree": 0, "too_close_to_tell": 1}}, "RPBE against r²SCAN": {"on_each_member's_sign": {"agree": 2, "disagree": 0}, "on_each_pair's_order": {"agree": 1, "disagree": 0}, "mean_difference": -0.025, "mean_absolute_difference_as_percent_of_the_mean_size": 0.0, "mean_absolute_difference_in_changes_between_members_as_percent_of_their_mean_size": 8.3}, "PBEsol against r²SCAN": {"on_each_member's_sign": {"agree": 2, "disagree": 0}, "on_each_pair's_order": {"agree": 0, "disagree": 0, "too_close_to_tell": 1}, "mean_difference": -0.1, "mean_absolute_difference_as_percent_of_the_mean_size": 0.0, "mean_absolute_difference_in_changes_between_members_as_percent_of_their_mean_size": 16.7}}}, {"quantity": "shift from free Ru(dmbd)(CO)3's Ru bonded to 7 C, in eV", "methods_and_checks": ["Plane-wave PAW DFT in VASP 6.6.1, as the difference of total energies with and without a core hole, corrected on a surface for the hole's periodic images. Each functional takes the same structure, which r²SCAN+rVV10 in our DFT code relaxed, mostly from a learned potential's proposal. Each element's binding energies are tied to one measured line, so the functionals' agreement on their size shows little, and it's their changes between members that test them. The runs have a frozen core, and on our test molecules r²SCAN's 2p shifts of Al, Si, P and S were on average 6 to 7% larger than all-electron PySCF's, by up to 0.6 eV, and some metals' were off by as large a share or more. A small shift whose initial- and final-state parts nearly cancel can be off by a larger one. A member with unlike atoms of an element gives the sort that its note names. Unless the quantity names an element, that atom can be of another element from one member to the next, as the one that binds comes first. Outside metals each face has its own zero, its vacuum level, so a change of binding energy between faces includes that of their potentials, and spectra wouldn't show it as it stands. Members can differ in their site and coverage, and their own records have the known errors."], "members": [{"member": "Mo(110), with half a layer of O in threefold hollows (2×1)", "note": "3d5/2 of Ru in Ru(dmbd)(CO)3, bonded to 7 C, and to Mo of the surface; counted from free Ru(dmbd)(CO)3's Ru bonded to 7 C; its sort is unchecked against measurements", "r²SCAN": -1.7, "RPBE": -1.72, "PBEsol": -1.55}, {"member": "Ru(0001), with a quarter layer of O in hcp hollows (2×2)", "note": "3d5/2 of Ru in Ru(dmbd)(CO)3, bonded to 7 C, and to 3 Ru of the surface; counted from free Ru(dmbd)(CO)3's Ru bonded to 7 C; its sort is unchecked against measurements", "r²SCAN": -1.47, "RPBE": -1.49, "PBEsol": -1.29}], "agreement": {"margin": 0.1, "all methods": {"on_each_member's_sign": {"agree": 2, "disagree": 0}, "on_each_pair's_order": {"agree": 1, "disagree": 0}}, "RPBE against r²SCAN": {"on_each_member's_sign": {"agree": 2, "disagree": 0}, "on_each_pair's_order": {"agree": 1, "disagree": 0}, "mean_difference": -0.02, "mean_absolute_difference_as_percent_of_the_mean_size": 1.3, "mean_absolute_difference_in_changes_between_members_as_percent_of_their_mean_size": 0.0}, "PBEsol against r²SCAN": {"on_each_member's_sign": {"agree": 2, "disagree": 0}, "on_each_pair's_order": {"agree": 1, "disagree": 0}, "mean_difference": 0.165, "mean_absolute_difference_as_percent_of_the_mean_size": 10.4, "mean_absolute_difference_in_changes_between_members_as_percent_of_their_mean_size": 13.0}}}, {"quantity": "O 1s binding energy from the Fermi level, in eV", "methods_and_checks": ["Plane-wave PAW DFT in VASP 6.6.1, as the difference of total energies with and without a core hole, corrected on a surface for the hole's periodic images. Each functional takes the same structure, which r²SCAN+rVV10 in our DFT code relaxed, mostly from a learned potential's proposal. Each element's binding energies are tied to one measured line, so the functionals' agreement on their size shows little, and it's their changes between members that test them. The runs have a frozen core, and on our test molecules r²SCAN's 2p shifts of Al, Si, P and S were on average 6 to 7% larger than all-electron PySCF's, by up to 0.6 eV, and some metals' were off by as large a share or more. A small shift whose initial- and final-state parts nearly cancel can be off by a larger one. A member with unlike atoms of an element gives the sort that its note names. Unless the quantity names an element, that atom can be of another element from one member to the next, as the one that binds comes first. Outside metals each face has its own zero, its vacuum level, so a change of binding energy between faces includes that of their potentials, and spectra wouldn't show it as it stands. Members can differ in their site and coverage, and their own records have the known errors."], "members": [{"member": "Mo(110), with half a layer of O in threefold hollows (2×1)", "note": "1s of O in Ru(dmbd)(CO)3, bonded to C, and to 2 Mo of the surface; its sort is unchecked against measurements", "r²SCAN": 531.36, "RPBE": 531.39, "PBEsol": 531.58}, {"member": "Ru(0001), with a quarter layer of O in hcp hollows (2×2)", "note": "1s of O in Ru(dmbd)(CO)3, bonded to C, and to Ru of the surface; its sort is unchecked against measurements", "r²SCAN": 531.11, "RPBE": 531.11, "PBEsol": 531.27}], "agreement": {"margin": 0.1, "all methods": {"on_each_member's_sign": {"agree": 2, "disagree": 0}, "on_each_pair's_order": {"agree": 1, "disagree": 0}}, "RPBE against r²SCAN": {"on_each_member's_sign": {"agree": 2, "disagree": 0}, "on_each_pair's_order": {"agree": 1, "disagree": 0}, "mean_difference": 0.015, "mean_absolute_difference_as_percent_of_the_mean_size": 0.0, "mean_absolute_difference_in_changes_between_members_as_percent_of_their_mean_size": 12.0}, "PBEsol against r²SCAN": {"on_each_member's_sign": {"agree": 2, "disagree": 0}, "on_each_pair's_order": {"agree": 1, "disagree": 0}, "mean_difference": 0.19, "mean_absolute_difference_as_percent_of_the_mean_size": 0.0, "mean_absolute_difference_in_changes_between_members_as_percent_of_their_mean_size": 24.0}}}, {"quantity": "shift from free Ru(dmbd)(CO)3's O bonded to C, in eV", "methods_and_checks": ["Plane-wave PAW DFT in VASP 6.6.1, as the difference of total energies with and without a core hole, corrected on a surface for the hole's periodic images. Each functional takes the same structure, which r²SCAN+rVV10 in our DFT code relaxed, mostly from a learned potential's proposal. Each element's binding energies are tied to one measured line, so the functionals' agreement on their size shows little, and it's their changes between members that test them. The runs have a frozen core, and on our test molecules r²SCAN's 2p shifts of Al, Si, P and S were on average 6 to 7% larger than all-electron PySCF's, by up to 0.6 eV, and some metals' were off by as large a share or more. A small shift whose initial- and final-state parts nearly cancel can be off by a larger one. A member with unlike atoms of an element gives the sort that its note names. Unless the quantity names an element, that atom can be of another element from one member to the next, as the one that binds comes first. Outside metals each face has its own zero, its vacuum level, so a change of binding energy between faces includes that of their potentials, and spectra wouldn't show it as it stands. Members can differ in their site and coverage, and their own records have the known errors."], "members": [{"member": "Mo(110), with half a layer of O in threefold hollows (2×1)", "note": "1s of O in Ru(dmbd)(CO)3, bonded to C, and to 2 Mo of the surface; counted from free Ru(dmbd)(CO)3's O bonded to C; its sort is unchecked against measurements", "r²SCAN": -2.71, "RPBE": -2.69, "PBEsol": -2.45}, {"member": "Ru(0001), with a quarter layer of O in hcp hollows (2×2)", "note": "1s of O in Ru(dmbd)(CO)3, bonded to C, and to Ru of the surface; counted from free Ru(dmbd)(CO)3's O bonded to C; its sort is unchecked against measurements", "r²SCAN": -2.84, "RPBE": -2.85, "PBEsol": -2.6}], "agreement": {"margin": 0.1, "all methods": {"on_each_member's_sign": {"agree": 2, "disagree": 0}, "on_each_pair's_order": {"agree": 1, "disagree": 0}}, "RPBE against r²SCAN": {"on_each_member's_sign": {"agree": 2, "disagree": 0}, "on_each_pair's_order": {"agree": 1, "disagree": 0}, "mean_difference": 0.005, "mean_absolute_difference_as_percent_of_the_mean_size": 0.5, "mean_absolute_difference_in_changes_between_members_as_percent_of_their_mean_size": 23.1}, "PBEsol against r²SCAN": {"on_each_member's_sign": {"agree": 2, "disagree": 0}, "on_each_pair's_order": {"agree": 1, "disagree": 0}, "mean_difference": 0.25, "mean_absolute_difference_as_percent_of_the_mean_size": 9.0, "mean_absolute_difference_in_changes_between_members_as_percent_of_their_mean_size": 15.4}}}, {"quantity": "C 1s binding energy from the Fermi level, in eV", "methods_and_checks": ["Plane-wave PAW DFT in VASP 6.6.1, as the difference of total energies with and without a core hole, corrected on a surface for the hole's periodic images. Each functional takes the same structure, which r²SCAN+rVV10 in our DFT code relaxed, mostly from a learned potential's proposal. Each element's binding energies are tied to one measured line, so the functionals' agreement on their size shows little, and it's their changes between members that test them. The runs have a frozen core, and on our test molecules r²SCAN's 2p shifts of Al, Si, P and S were on average 6 to 7% larger than all-electron PySCF's, by up to 0.6 eV, and some metals' were off by as large a share or more. A small shift whose initial- and final-state parts nearly cancel can be off by a larger one. A member with unlike atoms of an element gives the sort that its note names. Unless the quantity names an element, that atom can be of another element from one member to the next, as the one that binds comes first. Outside metals each face has its own zero, its vacuum level, so a change of binding energy between faces includes that of their potentials, and spectra wouldn't show it as it stands. Members can differ in their site and coverage, and their own records have the known errors."], "members": [{"member": "Mo(110), with half a layer of O in threefold hollows (2×1)", "note": "1s of C in Ru(dmbd)(CO)3, bonded to O and Ru, and to 3 Mo of the surface; its sort is unchecked against measurements", "r²SCAN": 284.41, "RPBE": 284.48, "PBEsol": 284.7}, {"member": "Ru(0001), with a quarter layer of O in hcp hollows (2×2)", "note": "1s of C in Ru(dmbd)(CO)3, bonded to O and Ru, and to 3 Ru of the surface; its sort is unchecked against measurements", "r²SCAN": 285.45, "RPBE": 285.45, "PBEsol": 285.65}], "agreement": {"margin": 0.1, "all methods": {"on_each_member's_sign": {"agree": 2, "disagree": 0}, "on_each_pair's_order": {"agree": 1, "disagree": 0}}, "RPBE against r²SCAN": {"on_each_member's_sign": {"agree": 2, "disagree": 0}, "on_each_pair's_order": {"agree": 1, "disagree": 0}, "mean_difference": 0.035, "mean_absolute_difference_as_percent_of_the_mean_size": 0.0, "mean_absolute_difference_in_changes_between_members_as_percent_of_their_mean_size": 6.7}, "PBEsol against r²SCAN": {"on_each_member's_sign": {"agree": 2, "disagree": 0}, "on_each_pair's_order": {"agree": 1, "disagree": 0}, "mean_difference": 0.245, "mean_absolute_difference_as_percent_of_the_mean_size": 0.1, "mean_absolute_difference_in_changes_between_members_as_percent_of_their_mean_size": 8.7}}}, {"quantity": "shift from free Ru(dmbd)(CO)3's C bonded to O and Ru, in eV", "methods_and_checks": ["Plane-wave PAW DFT in VASP 6.6.1, as the difference of total energies with and without a core hole, corrected on a surface for the hole's periodic images. Each functional takes the same structure, which r²SCAN+rVV10 in our DFT code relaxed, mostly from a learned potential's proposal. Each element's binding energies are tied to one measured line, so the functionals' agreement on their size shows little, and it's their changes between members that test them. The runs have a frozen core, and on our test molecules r²SCAN's 2p shifts of Al, Si, P and S were on average 6 to 7% larger than all-electron PySCF's, by up to 0.6 eV, and some metals' were off by as large a share or more. A small shift whose initial- and final-state parts nearly cancel can be off by a larger one. A member with unlike atoms of an element gives the sort that its note names. Unless the quantity names an element, that atom can be of another element from one member to the next, as the one that binds comes first. Outside metals each face has its own zero, its vacuum level, so a change of binding energy between faces includes that of their potentials, and spectra wouldn't show it as it stands. Members can differ in their site and coverage, and their own records have the known errors."], "members": [{"member": "Mo(110), with half a layer of O in threefold hollows (2×1)", "note": "1s of C in Ru(dmbd)(CO)3, bonded to O and Ru, and to 3 Mo of the surface; counted from free Ru(dmbd)(CO)3's C bonded to O and Ru; its sort is unchecked against measurements", "r²SCAN": -3.5, "RPBE": -3.31, "PBEsol": -3.14}, {"member": "Ru(0001), with a quarter layer of O in hcp hollows (2×2)", "note": "1s of C in Ru(dmbd)(CO)3, bonded to O and Ru, and to 3 Ru of the surface; counted from free Ru(dmbd)(CO)3's C bonded to O and Ru; its sort is unchecked against measurements", "r²SCAN": -2.35, "RPBE": -2.23, "PBEsol": -2.04}], "agreement": {"margin": 0.1, "all methods": {"on_each_member's_sign": {"agree": 2, "disagree": 0}, "on_each_pair's_order": {"agree": 1, "disagree": 0}}, "RPBE against r²SCAN": {"on_each_member's_sign": {"agree": 2, "disagree": 0}, "on_each_pair's_order": {"agree": 1, "disagree": 0}, "mean_difference": 0.155, "mean_absolute_difference_as_percent_of_the_mean_size": 5.3, "mean_absolute_difference_in_changes_between_members_as_percent_of_their_mean_size": 6.1}, "PBEsol against r²SCAN": {"on_each_member's_sign": {"agree": 2, "disagree": 0}, "on_each_pair's_order": {"agree": 1, "disagree": 0}, "mean_difference": 0.335, "mean_absolute_difference_as_percent_of_the_mean_size": 11.5, "mean_absolute_difference_in_changes_between_members_as_percent_of_their_mean_size": 4.3}}}, {"quantity": "shift from free Ru(dmbd)(CO)3's C bonded to 3 C and Ru, in eV", "methods_and_checks": ["Plane-wave PAW DFT in VASP 6.6.1, as the difference of total energies with and without a core hole, corrected on a surface for the hole's periodic images. Each functional takes the same structure, which r²SCAN+rVV10 in our DFT code relaxed, mostly from a learned potential's proposal. Each element's binding energies are tied to one measured line, so the functionals' agreement on their size shows little, and it's their changes between members that test them. The runs have a frozen core, and on our test molecules r²SCAN's 2p shifts of Al, Si, P and S were on average 6 to 7% larger than all-electron PySCF's, by up to 0.6 eV, and some metals' were off by as large a share or more. A small shift whose initial- and final-state parts nearly cancel can be off by a larger one. A member with unlike atoms of an element gives the sort that its note names. Unless the quantity names an element, that atom can be of another element from one member to the next, as the one that binds comes first. Outside metals each face has its own zero, its vacuum level, so a change of binding energy between faces includes that of their potentials, and spectra wouldn't show it as it stands. Members can differ in their site and coverage, and their own records have the known errors."], "members": [{"member": "Mo(110), with half a layer of O in threefold hollows (2×1)", "note": "1s of C in Ru(dmbd)(CO)3, bonded to 3 C and Ru; counted from free Ru(dmbd)(CO)3's C bonded to 3 C and Ru; its sort is unchecked against measurements", "r²SCAN": -1.39, "RPBE": -1.44, "PBEsol": -1.3}, {"member": "Ru(0001), with a quarter layer of O in hcp hollows (2×2)", "note": "1s of C in Ru(dmbd)(CO)3, bonded to 3 C and Ru; counted from free Ru(dmbd)(CO)3's C bonded to 3 C and Ru; its sort is unchecked against measurements", "r²SCAN": -0.99, "RPBE": -1.03, "PBEsol": -0.88}], "agreement": {"margin": 0.1, "all methods": {"on_each_member's_sign": {"agree": 2, "disagree": 0}, "on_each_pair's_order": {"agree": 1, "disagree": 0}}, "RPBE against r²SCAN": {"on_each_member's_sign": {"agree": 2, "disagree": 0}, "on_each_pair's_order": {"agree": 1, "disagree": 0}, "mean_difference": -0.045, "mean_absolute_difference_as_percent_of_the_mean_size": 3.8, "mean_absolute_difference_in_changes_between_members_as_percent_of_their_mean_size": 2.5}, "PBEsol against r²SCAN": {"on_each_member's_sign": {"agree": 2, "disagree": 0}, "on_each_pair's_order": {"agree": 1, "disagree": 0}, "mean_difference": 0.1, "mean_absolute_difference_as_percent_of_the_mean_size": 8.4, "mean_absolute_difference_in_changes_between_members_as_percent_of_their_mean_size": 5.0}}}, {"quantity": "shift from the substrate's own line, of a surface atom that the species has changed, in eV", "methods_and_checks": ["Plane-wave PAW DFT in VASP 6.6.1, as the difference of total energies with and without a core hole, corrected on a surface for the hole's periodic images. Each functional takes the same structure, which r²SCAN+rVV10 in our DFT code relaxed, mostly from a learned potential's proposal. Each element's binding energies are tied to one measured line, so the functionals' agreement on their size shows little, and it's their changes between members that test them. The runs have a frozen core, and on our test molecules r²SCAN's 2p shifts of Al, Si, P and S were on average 6 to 7% larger than all-electron PySCF's, by up to 0.6 eV, and some metals' were off by as large a share or more. A small shift whose initial- and final-state parts nearly cancel can be off by a larger one. A member with unlike atoms of an element gives the sort that its note names. Unless the quantity names an element, that atom can be of another element from one member to the next, as the one that binds comes first. Outside metals each face has its own zero, its vacuum level, so a change of binding energy between faces includes that of their potentials, and spectra wouldn't show it as it stands. Members can differ in their site and coverage, and their own records have the known errors."], "members": [{"member": "Mo(110), with half a layer of O in threefold hollows (2×1)", "note": "3d5/2 of surface Mo bonded to O and 10 Mo, and to C of the species; its sort is unchecked against measurements", "r²SCAN": -0.04, "RPBE": -0.06, "PBEsol": -0.07}, {"member": "Ru(0001), with a quarter layer of O in hcp hollows (2×2)", "note": "3d5/2 of surface Ru bonded to 9 Ru, and to O and C of the species; its sort is unchecked against measurements", "r²SCAN": -0.16, "RPBE": -0.15, "PBEsol": -0.14}], "agreement": {"margin": 0.1, "all methods": {"on_each_member's_sign": {"agree": 1, "disagree": 0, "too_close_to_tell": 1}, "on_each_pair's_order": {"agree": 0, "disagree": 0, "too_close_to_tell": 1}}, "RPBE against r²SCAN": {"on_each_member's_sign": {"agree": 1, "disagree": 0, "too_close_to_tell": 1}, "on_each_pair's_order": {"agree": 0, "disagree": 0, "too_close_to_tell": 1}, "mean_difference": -0.005, "mean_absolute_difference_as_percent_of_the_mean_size": null, "mean_absolute_difference_in_changes_between_members_as_percent_of_their_mean_size": 25.0}, "PBEsol against r²SCAN": {"on_each_member's_sign": {"agree": 1, "disagree": 0, "too_close_to_tell": 1}, "on_each_pair's_order": {"agree": 0, "disagree": 0, "too_close_to_tell": 1}, "mean_difference": -0.005, "mean_absolute_difference_as_percent_of_the_mean_size": null, "mean_absolute_difference_in_changes_between_members_as_percent_of_their_mean_size": 41.7}}}]}